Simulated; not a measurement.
{"formula": "Sr2Bi2O5", "space_group": "Pnma", "property": "formation and cohesive energy", "units": {"formation energy": "eV per atom", "cohesive energy": "eV per atom"}, "notes": ["These energies are for 0 K, without zero-point motion, and without spin–orbit coupling unless their method names it.", "The starting structure is a calculated one from the Materials Project, with 36 atoms in the primitive cell.", "It has also been described in Cmcm. This is the ordered structure in its subgroup Pnma.", "A method without structure_from relaxed the crystal itself. Its time sums all of its runs on this crystal, with any search of magnetic orders. A method with structure_from starts from that ground state, whose runs its time leaves out, and so does one with relaxed_again_from, which then relaxes the crystal by its own method. Runs on elements and free atoms, which many crystals share, are mostly left out too. Machines differ, so like runs' times can differ severalfold. K-points are counted before symmetry."], "calculated": {"the local density approximation": [{"method": "LDA", "program": "our DFT code", "notes": ["Its PAW files were made for PBE, and in tests two programs' LDA formation energies typically differed by 0.01 eV per atom, and by 0.02 in oxides."], "values": {"formation energy": -2.225}, "vCPU_hours": 0.41, "longest_run": "Our DFT code, LDA single point (36 atoms, 18 k-points, spin-polarised): 45 s on 4 vCPUs (Intel Xeon)"}], "GGAs": [{"method": "BLYP", "program": "our DFT code", "values": {"formation energy": -2.06}, "vCPU_hours": 0.39, "longest_run": "Our DFT code, BLYP single point (36 atoms, 18 k-points, spin-polarised): 48 s on 4 vCPUs (Intel Xeon)"}, {"method": "PBE", "program": "VASP 6.6.1", "values": {"formation energy": -1.958}}, {"method": "PBE", "program": "our DFT code", "values": {"formation energy": -1.962}, "vCPU_hours": 0.39, "longest_run": "Our DFT code, PBE single point (36 atoms, 18 k-points, spin-polarised): 50 s on 4 vCPUs (AMD EPYC)"}, {"method": "PBEsol", "program": "our DFT code", "values": {"formation energy": -2.01}, "vCPU_hours": 0.36, "longest_run": "Our DFT code, PBEsol single point (36 atoms, 18 k-points, spin-polarised): 56 s on 4 vCPUs (AMD EPYC)"}, {"method": "PBEsol", "program": "VASP 6.6.1", "values": {"formation energy": -2.009}}, {"method": "revPBE", "program": "our DFT code", "values": {"formation energy": -1.846}, "vCPU_hours": 0.47, "longest_run": "Our DFT code, revPBE single point (36 atoms, 18 k-points, spin-polarised): 55 s on 4 vCPUs (AMD EPYC)", "notes_on_the_results": {"notes": ["Its formation energy is from fcc Sr (space group Fm-3m, ferromagnetic in revPBE, unlike the real metal), rhombohedral Bi (space group R-3m) and O₂ molecules."]}}, {"method": "RPBE", "program": "our DFT code", "caution": "Some of these results are doubtful; see the notes after them.", "values": {"formation energy": -1.849}, "vCPU_hours": 0.52, "longest_run": "Our DFT code, RPBE single point (36 atoms, 18 k-points, spin-polarised): 57 s on 4 vCPUs (AMD EPYC)", "notes_on_the_results": {"notes": ["Its relaxation moved far from the starting structure, so its bonding may differ from the real crystal's.", "Its formation energy is from fcc Sr (space group Fm-3m, ferromagnetic in RPBE, unlike the real metal), rhombohedral Bi (space group R-3m) and O₂ molecules."]}}], "GGAs with dispersion forces": [{"method": "BEEF-vdW", "program": "VASP 6.6.1", "values": {"formation energy": -2.033}}, {"method": "optB86b-vdW", "program": "VASP 6.6.1", "values": {"formation energy": -2.115}}, {"method": "optB88-vdW", "program": "VASP 6.6.1", "values": {"formation energy": -2.186}}, {"method": "PBE+D3", "program": "our DFT code", "values": {"formation energy": -2.035}, "vCPU_hours": 0.29, "longest_run": "Our DFT code, PBE+D3 single point (36 atoms, 18 k-points, spin-polarised): 48 s on 4 vCPUs (AMD EPYC)"}, {"method": "rev-vdW-DF2", "program": "VASP 6.6.1", "values": {"formation energy": -2.102}}, {"method": "revPBE+D3", "program": "our DFT code", "values": {"formation energy": -1.981}, "vCPU_hours": 0.42, "longest_run": "Our DFT code, revPBE+D3 single point (36 atoms, 18 k-points, spin-polarised): 48 s on 4 vCPUs (Intel Xeon)"}, {"method": "rVV10", "program": "VASP 6.6.1", "values": {"formation energy": -2.132}}, {"method": "vdW-DF-cx", "program": "VASP 6.6.1", "values": {"formation energy": -2.06}}, {"method": "vdW-DF2", "program": "VASP 6.6.1", "values": {"formation energy": -2.241}}, {"method": "vdW-DF3-opt2", "program": "VASP 6.6.1", "values": {"formation energy": -2.131}}], "meta-GGAs": [{"method": "LAK", "program": "VASP 6.6.1", "values": {"formation energy": -2.124}}, {"method": "MS2", "program": "VASP 6.6.1", "values": {"formation energy": -1.986}}, {"method": "r²SCAN", "program": "our DFT code", "values": {"formation energy": -2.13, "cohesive energy": 4.61}, "vCPU_hours": 0.4, "longest_run": "Our DFT code, r²SCAN single point (36 atoms, 12 k-points): 20 s on 4 vCPUs (AMD EPYC)"}, {"method": "r²SCAN", "program": "VASP 6.6.1", "values": {"formation energy": -2.131, "cohesive energy": 4.59}}, {"method": "r²SCAN", "program": "ABINIT 10.8.3", "notes": ["With this program's PAW files, the formation energies of some oxides, nitrides and fluorides lay 0.04 to 0.07 eV per atom from another program's in tests."], "values": {"formation energy": -2.124}}, {"method": "r²SCAN+D3", "program": "our DFT code", "values": {"formation energy": -2.171}, "vCPU_hours": 0.79, "longest_run": "Our DFT code, r²SCAN+D3 single point with band energies (36 atoms, 18 k-points, bands at 18 k-points): 55 s on 16 vCPUs (AMD EPYC)", "notes_on_the_results": {"notes": ["Its formation energy is from fcc Sr (space group Fm-3m, ferromagnetic in r²SCAN+D3, unlike the real metal; the moments lower it by about 8 meV per atom), rhombohedral Bi (space group R-3m) and O₂ molecules."]}}, {"method": "r²SCAN+D4", "program": "our DFT code", "values": {"formation energy": -2.165}, "vCPU_hours": 0.88, "longest_run": "Our DFT code, r²SCAN+D4 single point with band energies (36 atoms, 18 k-points, bands at 18 k-points): 70 s on 16 vCPUs (Intel Xeon)", "notes_on_the_results": {"notes": ["Its formation energy is from fcc Sr (space group Fm-3m, ferromagnetic in r²SCAN+D4, unlike the real metal; the moments lower it by about 8 meV per atom), rhombohedral Bi (space group R-3m) and O₂ molecules."]}}, {"method": "r²SCAN+rVV10", "program": "our DFT code", "values": {"formation energy": -2.176, "cohesive energy": 4.76}, "vCPU_hours": 0.54, "longest_run": "Our DFT code, r²SCAN+rVV10 single point with band energies (36 atoms, 18 k-points, bands at 18 k-points): 42 s on 16 vCPUs (AMD EPYC)", "notes_on_the_results": {"notes": ["Its formation energy is from fcc Sr (space group Fm-3m, ferromagnetic in r²SCAN+rVV10, unlike the real metal; the moments lower it by about 8 meV per atom), rhombohedral Bi (space group R-3m) and O₂ molecules."]}}, {"method": "SCAN", "program": "VASP 6.6.1", "values": {"formation energy": -2.041}, "notes_on_the_results": {"notes": ["Its formation energy is from fcc Sr (space group Fm-3m, ferromagnetic in SCAN, unlike the real metal), rhombohedral Bi (space group R-3m) and O₂ molecules."]}}, {"method": "r²SCAN+rVV10, corrected for spin–orbit coupling", "program": "our DFT code", "structure_from": "r²SCAN+rVV10", "spin_orbit_shift_from": {"formation energy": "r²SCAN+rVV10+SOC in our DFT code"}, "values": {"formation energy": -2.103}, "vCPU_hours": 0.27, "longest_run": "Our DFT code, r²SCAN+rVV10+SOC single point with band energies (36 atoms, 12 k-points, bands at 14 k-points): 61 s on 16 vCPUs (AMD EPYC)", "notes_on_the_results": {"notes": ["Its formation energy is from fcc Sr (space group Fm-3m, ferromagnetic in r²SCAN+rVV10, unlike the real metal; the moments lower it by about 8 meV per atom), rhombohedral Bi (space group R-3m) and O₂ molecules."]}}, {"method": "r²SCAN, corrected for spin–orbit coupling", "program": "our DFT code", "structure_from": "r²SCAN", "spin_orbit_shift_from": {"formation energy": "r²SCAN+SOC in our DFT code"}, "values": {"formation energy": -2.054}, "vCPU_hours": 0.18, "longest_run": "Our DFT code, r²SCAN+SOC single point with band energies (36 atoms, 12 k-points, bands at 13 k-points): 40 s on 16 vCPUs (Intel Xeon)"}], "hybrid functionals": [{"method": "B3LYP", "program": "our DFT code", "values": {"formation energy": -2.1}, "vCPU_hours": 1.6, "longest_run": "Our DFT code, B3LYP relaxation (36 atoms, 8 k-points, 7 steps): 2.9 min on 16 vCPUs (Intel Xeon)"}, {"method": "HSE06", "program": "our DFT code", "values": {"formation energy": -1.953}, "vCPU_hours": 2.6, "longest_run": "Our DFT code, HSE06 relaxation (36 atoms, 8 k-points, 6 steps): 2.4 min on 16 vCPUs (Intel Xeon)", "notes_on_the_results": {"notes": ["Its formation energy is from fcc Sr (space group Fm-3m, ferromagnetic in the lowest state that our search found in HSE06, unlike the real metal; the moments lower it by about 5 meV per atom), rhombohedral Bi (space group R-3m) and O₂ molecules."]}}, {"method": "HSE06", "program": "VASP 6.6.1", "values": {"formation energy": -1.957}}, {"method": "HSE06+D3", "program": "our DFT code", "values": {"formation energy": -2.04}, "vCPU_hours": 1.3, "longest_run": "Our DFT code, HSE06+D3 relaxation (36 atoms, 8 k-points, 6 steps): 1.8 min on 16 vCPUs (AMD EPYC)", "notes_on_the_results": {"notes": ["Its formation energy is from fcc Sr (space group Fm-3m, ferromagnetic in the lowest state that our search found in HSE06+D3, unlike the real metal; the moments lower it by about 5 meV per atom), rhombohedral Bi (space group R-3m) and O₂ molecules."]}}, {"method": "HSEsol", "program": "our DFT code", "values": {"formation energy": -2.01}, "vCPU_hours": 4.4, "longest_run": "Our DFT code, HSEsol relaxation (36 atoms, 8 k-points, 7 steps): 10 min on 16 vCPUs (AMD EPYC)", "notes_on_the_results": {"notes": ["Its formation energy is from fcc Sr (space group Fm-3m, ferromagnetic in the lowest state that our search found in HSEsol, unlike the real metal), rhombohedral Bi (space group R-3m) and O₂ molecules."]}}, {"method": "PBE0", "program": "our DFT code", "values": {"formation energy": -1.976}, "vCPU_hours": 1.5, "longest_run": "Our DFT code, PBE0 relaxation (36 atoms, 8 k-points, 6 steps): 1.9 min on 16 vCPUs (AMD EPYC)"}, {"method": "r²SCAN0", "program": "our DFT code", "values": {"formation energy": -2.079}, "vCPU_hours": 1.9, "longest_run": "Our DFT code, r²SCAN0 relaxation (36 atoms, 8 k-points, 6 steps): 4.0 min on 16 vCPUs (AMD EPYC)", "notes_on_the_results": {"notes": ["Its formation energy is from fcc Sr (space group Fm-3m, ferromagnetic in the lowest state that our search found in r²SCAN0, unlike the real metal), rhombohedral Bi (space group R-3m) and O₂ molecules."]}}, {"method": "r²SCANh", "program": "our DFT code", "values": {"formation energy": -2.109}, "vCPU_hours": 1.6, "longest_run": "Our DFT code, r²SCANh relaxation (36 atoms, 8 k-points, 5 steps): 1.9 min on 16 vCPUs (Intel Xeon)", "notes_on_the_results": {"notes": ["Its formation energy is from fcc Sr (space group Fm-3m, ferromagnetic in the lowest state that our search found in r²SCANh, unlike the real metal; the moments lower it by about 15 meV per atom), rhombohedral Bi (space group R-3m) and O₂ molecules."]}}, {"method": "HSE06, corrected for spin–orbit coupling", "program": "our DFT code", "structure_from": "HSE06", "spin_orbit_shift_from": {"formation energy": "r²SCAN+SOC in our DFT code"}, "values": {"formation energy": -1.878}, "vCPU_hours": 3.9, "longest_run": "Our DFT code, HSE06+SOC single point with band energies (36 atoms, 8 k-points, bands at 2 k-points): 27 min on 8 vCPUs (Intel Xeon)", "notes_on_the_results": {"notes": ["Its formation energy is from fcc Sr (space group Fm-3m, ferromagnetic in the lowest state that our search found in HSE06, unlike the real metal; the moments lower it by about 5 meV per atom), rhombohedral Bi (space group R-3m) and O₂ molecules."]}}]}, "without_a_value": [{"methods": ["AM05 in VASP"], "why": "It ran, and gave no value of this that we count. Its report says: Elemental O couldn't be calculated in AM05, so there is no formation energy."}, {"methods": ["revTPSS in VASP"], "why": "It gave no result. It was stopped before it finished."}, {"methods": ["r²SCAN-L in VASP"], "why": "Our set-up doesn't run it."}, {"methods": ["OFR2 in VASP"], "why": "Our set-up doesn't run it."}], "notes_on_the_results": {"notes_on_several_methods": [{"methods": ["r²SCAN", "r²SCAN, corrected for spin–orbit coupling"], "note": "Its formation energy is from fcc Sr (space group Fm-3m, ferromagnetic in r²SCAN, unlike the real metal; the moments lower it by about 8 meV per atom), rhombohedral Bi (space group R-3m) and O₂ molecules."}]}}